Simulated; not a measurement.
{"material": "amorphous Si₀.₈Hf₀.₂O₁.₄₅N₀.₃₆ on GaN", "family": "amorphous insulators on GaN and silicon carbide", "design": {"channel": "GaN", "host": "Si", "guest": "Hf", "share": 0.2, "nitrogen": 0.2}, "what": "one cell of amorphous Si₀.₈Hf₀.₂O₁.₄₅N₀.₃₆", "formula": "Hf8N14O59Si32", "method": "Quenched from the melt with the learned potential PET-MAD, which also gave the vibrations, and relaxed with its cell in r²SCAN (our DFT code). The gap with vibrations is from one snapshot, so its difference from the gap at rest is noisy. A gap is at Γ. It passes over one filled level for every 20 anions, and up to as many empty ones that are spread over fewer than ten atoms. The optical permittivity is from r²SCAN in VASP.", "check_against_measurements": {"summary": "Barriers for holes were compared with 18 photoemission values from three groups, mostly of simple oxides on GaN. A change of insulator within one group's values was 0.63 eV off, against 1.03 eV for predicting no change, but among the metal oxides alone it was hardly better than predicting no change. Barriers for electrons failed the same check (1.6 eV off, no better than no change), and oxynitrides, the interface's own dipole and the other properties are unchecked.", "properties": {"barrier for holes": {"bar": "missed, with an error in a change of 0.63 eV, where 0.5 was allowed and predicting no change gives 1.03", "least_change_taken_as_resolved": "0.65 eV"}}, "failed": {"barrier for electrons": "an error in a change of 1.63 eV, against a bar of 0.50 and 1.60 for predicting no change"}}, "known_limit": "Against 12 measured cases on GaN and SiC, ten of this method's conduction edges were within about 0.8 eV, as often high as low. MgO's was about 3 eV too low, and that of an oxide of Al and Ti 1.5 eV too high. So a change in the barrier for electrons between insulators was no better than predicting none.", "caveats": ["By our own rule, a cell is partly crystallised if its cations' strongest Bragg peak is over half a perfect crystal's. Glassy ones have 0.15 to 0.4 of it, and some lie between.", "The hybrid's gaps of these glasses can miss those of real films by about 2 eV either way. Silica's is 9.9 eV against a measured 8.9 (Afanas'ev and Stesmans, 2000), and MgO's barriers on GaN are 2.3 eV for holes and 0.1 for electrons, against a measured 1.2 and 2.8 (Supardan and colleagues, 2019)."], "quench_ps": 13.8, "partly_crystallised": false, "density_g_cm3": 3.617, "optical_permittivity_zz": 2.736, "gap_ev": {"r2scan": 4.606, "hse06": 5.588, "dielectric_dependent_pbe0": 7.385, "dielectric_dependent_pbe0_with_vibrations": 7.109}, "cations": {"Hf": {"anions_around": 5.875, "median_bond_angstrom": 2.062}, "Si": {"anions_around": 3.969, "median_bond_angstrom": 1.629}}, "largest_force_left_ev_angstrom": 0.028, "structure_from_learned_potential": {"lattice_angstrom": [[11.723, 0.0, 0.0], [0.0, 11.723, 0.0], [0.0, 0.0, 11.723]], "sites_fractional": [["Hf", 0.7686, 0.3871, 0.7669], ["O", 0.3691, 0.2706, 0.0117], ["O", 0.7994, 0.4557, 0.6124], ["O", 0.8839, 0.3804, 0.345], ["O", 0.3612, 0.984, 0.5556], ["Si", 0.2537, 0.979, 0.9158], ["Hf", 0.8992, 0.5202, 0.5051], ["O", 0.0665, 0.4621, 0.2451], ["O", 0.9909, 0.6915, 0.8448], ["O", 0.7281, 0.229, 0.3912], ["O", 0.3182, 0.4865, 0.0547], ["Si", 0.0929, 0.2823, 0.516], ["Si", 0.2738, 0.3545, 0.0666], ["O", 0.5251, 0.6174, 0.0115], ["O", 0.1602, 0.0888, 0.2138], ["N", 0.6552, 0.4338, 0.3273], ["Si", 0.5865, 0.5516, 0.2747], ["Si", 0.111, 0.9601, 0.2291], ["O", 0.5764, 0.045, 0.7823], ["Hf", 0.1594, 0.6452, 0.5335], ["O", 0.0206, 0.3973, 0.5289], ["O", 0.0481, 0.2365, 0.8356], ["Hf", 0.4897, 0.9398, 0.4627], ["Si", 0.8727, 0.9484, 0.7613], ["O", 0.3659, 0.6666, 0.5563], ["Si", 0.4156, 0.5805, 0.0884], ["O", 0.7997, 0.6186, 0.4037], ["O", 0.7184, 0.5025, 0.0509], ["O", 0.1536, 0.0716, 0.9572], ["O", 0.6039, 0.9192, 0.9647], ["O", 0.8062, 0.8879, 0.8649], ["Si", 0.8829, 0.194, 0.135], ["Si", 0.6453, 0.0319, 0.6623], ["O", 0.3157, 0.1672, 0.349], ["N", 0.2228, 0.8629, 0.2384], ["N", 0.9659, 0.0547, 0.7987], ["Si", 0.6112, 0.1866, 0.4547], ["Si", 0.2414, 0.7827, 0.1095], ["O", 0.9411, 0.8493, 0.6929], ["Si", 0.4943, 0.2373, 0.0612], ["O", 0.2414, 0.3048, 0.1918], ["N", 0.4933, 0.5735, 0.7424], ["N", 0.5366, 0.0831, 0.3797], ["Si", 0.5191, 0.4424, 0.692], ["Hf", 0.2675, 0.8827, 0.6481], ["O", 0.984, 0.6301, 0.6238], ["O", 0.2162, 0.369, 0.7802], ["Hf", 0.8768, 0.9258, 0.2402], ["Si", 0.2696, 0.8029, 0.3618], ["Si", 0.6563, 0.6238, 0.061], ["Si", 0.4248, 0.6716, 0.6827], ["O", 0.9931, 0.2642, 0.1795], ["Si", 0.9677, 0.1794, 0.7181], ["N", 0.7734, 0.2936, 0.1579], ["N", 0.4167, 0.7989, 0.3806], ["Si", 0.9355, 0.5649, 0.8861], ["Si", 0.5542, 0.4263, 0.4377], ["Si", 0.528, 0.0242, 0.9109], ["O", 0.8538, 0.2483, 0.7133], ["Si", 0.0274, 0.1134, 0.9183], ["O", 0.3552, 0.7029, 0.1166], ["O", 0.7804, 0.0092, 0.6804], ["O", 0.6341, 0.1483, 0.5859], ["O", 0.0363, 0.6194, 0.4231], ["O", 0.4016, 0.3728, 0.6668], ["O", 0.9341, 0.1428, 0.0138], ["N", 0.6701, 0.6517, 0.2091], ["O", 0.2213, 0.2925, 0.5667], ["O", 0.7147, 0.72, 0.981], ["N", 0.0993, 0.2596, 0.371], ["O", 0.0387, 0.1801, 0.6004], ["N", 0.1274, 0.6975, 0.103], ["O", 0.2229, 0.5109, 0.6086], ["O", 0.5495, 0.1294, 0.996], ["O", 0.3892, 0.0108, 0.9118], ["Si", 0.3974, 0.6564, 0.4151], ["N", 0.9219, 0.7124, 0.224], ["O", 0.2473, 0.8721, 0.0028], ["Si", 0.755, 0.3327, 0.3003], ["Si", 0.0105, 0.3451, 0.2891], ["O", 0.3899, 0.7946, 0.7274], ["O", 0.7851, 0.3254, 0.9315], ["O", 0.1561, 0.3464, 0.9943], ["O", 0.0201, 0.9507, 0.3325], ["O", 0.4771, 0.2143, 0.1961], ["O", 0.7632, 0.8344, 0.3264], ["O", 0.2013, 0.828, 0.4844], ["O", 0.5984, 0.9249, 0.5881], ["O", 0.8456, 0.0875, 0.2122], ["O", 0.9304, 0.588, 0.0193], ["O", 0.145, 0.7514, 0.6808], ["Si", 0.7892, 0.7, 0.2932], ["Si", 0.2675, 0.3888, 0.6534], ["O", 0.027, 0.9194, 0.1231], ["N", 0.2541, 0.6509, 0.3638], ["O", 0.4808, 0.5164, 0.1912], ["N", 0.5025, 0.5623, 0.398], ["Si", 0.1132, 0.3627, 0.8666], ["O", 0.2154, 0.9594, 0.7851], ["Si", 0.7158, 0.365, 0.0411], ["Si", 0.0092, 0.7315, 0.7131], ["Si", 0.2017, 0.2036, 0.28], ["Hf", 0.0872, 0.6234, 0.26], ["N", 0.5049, 0.2892, 0.4252], ["O", 0.6028, 0.3721, 0.7741], ["O", 0.5845, 0.4421, 0.5687], ["O", 0.5791, 0.3414, 0.0402], ["Hf", 0.9684, 0.7478, 0.0633], ["O", 0.0243, 0.4632, 0.8497], ["O", 0.814, 0.8802, 0.0798], ["Si", 0.45, 0.1915, 0.3292], ["Si", 0.7273, 0.8574, 0.9747], ["O", 0.8192, 0.5401, 0.8236]]}, "structure_after_r2scan": {"lattice_angstrom": [[11.552, 0.178, 0.25], [0.178, 11.693, 0.155], [0.25, 0.155, 11.791]], "sites_fractional": [["Hf", 0.7649, 0.4009, 0.7789], ["O", 0.3745, 0.2703, 0.0032], ["O", 0.7901, 0.4887, 0.632], ["O", 0.8771, 0.3729, 0.3438], ["O", 0.4044, 0.949, 0.5432], ["Si", 0.2554, 0.9771, 0.9076], ["Hf", 0.8949, 0.5386, 0.5183], ["O", 0.0619, 0.4702, 0.2568], ["O", 0.9896, 0.6979, 0.853], ["O", 0.7252, 0.2195, 0.3935], ["O", 0.324, 0.4852, 0.051], ["Si", 0.0928, 0.2921, 0.511], ["Si", 0.2766, 0.3544, 0.0605], ["O", 0.5338, 0.615, 0.0135], ["O", 0.1466, 0.0884, 0.2154], ["N", 0.6468, 0.4235, 0.3205], ["Si", 0.5766, 0.5456, 0.2793], ["Si", 0.1041, 0.9576, 0.2306], ["O", 0.5598, 0.0205, 0.7721], ["Hf", 0.1539, 0.6629, 0.5338], ["O", 0.0133, 0.4071, 0.5232], ["O", 0.0476, 0.2436, 0.8365], ["Hf", 0.5362, 0.9077, 0.439], ["Si", 0.8719, 0.9594, 0.771], ["O", 0.3648, 0.6813, 0.5588], ["Si", 0.4163, 0.58, 0.0863], ["O", 0.785, 0.6182, 0.4107], ["O", 0.722, 0.5002, 0.0698], ["O", 0.1532, 0.0709, 0.9493], ["O", 0.5987, 0.9179, 0.9698], ["O", 0.8168, 0.898, 0.8844], ["Si", 0.892, 0.1942, 0.1417], ["Si", 0.6423, 0.0172, 0.6565], ["O", 0.3141, 0.1488, 0.3363], ["N", 0.2251, 0.8653, 0.2305], ["N", 0.9643, 0.0657, 0.8], ["Si", 0.604, 0.1715, 0.4494], ["Si", 0.2354, 0.784, 0.1041], ["O", 0.9403, 0.8595, 0.7007], ["Si", 0.4999, 0.2324, 0.0506], ["O", 0.2414, 0.3005, 0.1853], ["N", 0.5226, 0.5676, 0.7089], ["N", 0.5453, 0.0664, 0.3694], ["Si", 0.5299, 0.4296, 0.6759], ["Hf", 0.2879, 0.8777, 0.6397], ["O", 0.9835, 0.6418, 0.6341], ["O", 0.2128, 0.3726, 0.7684], ["Hf", 0.8666, 0.9232, 0.2541], ["Si", 0.2778, 0.8075, 0.3536], ["Si", 0.6601, 0.6247, 0.0712], ["Si", 0.4364, 0.6679, 0.6769], ["O", 0.9982, 0.2736, 0.1755], ["Si", 0.9694, 0.1918, 0.7197], ["N", 0.7731, 0.2852, 0.1614], ["N", 0.4267, 0.7871, 0.3663], ["Si", 0.9316, 0.5715, 0.8972], ["Si", 0.5462, 0.4048, 0.4321], ["Si", 0.5253, 0.0214, 0.9065], ["O", 0.8578, 0.2696, 0.7135], ["Si", 0.0268, 0.1183, 0.9164], ["O", 0.3512, 0.7028, 0.1061], ["O", 0.7756, 0.019, 0.6941], ["O", 0.6194, 0.1333, 0.5804], ["O", 0.0246, 0.6454, 0.4308], ["O", 0.4024, 0.3804, 0.654], ["O", 0.9367, 0.1442, 0.0189], ["N", 0.6585, 0.6523, 0.2182], ["O", 0.2235, 0.3068, 0.5529], ["O", 0.7264, 0.7259, 0.9995], ["N", 0.0985, 0.2612, 0.3694], ["O", 0.0445, 0.1908, 0.6019], ["N", 0.12, 0.7005, 0.1112], ["O", 0.2204, 0.5221, 0.6002], ["O", 0.5593, 0.1353, 0.9702], ["O", 0.3868, 0.0127, 0.9276], ["Si", 0.3935, 0.6517, 0.4172], ["N", 0.906, 0.7226, 0.2319], ["O", 0.2352, 0.8647, 0.9889], ["Si", 0.7532, 0.3239, 0.3015], ["Si", 0.0078, 0.3475, 0.2887], ["O", 0.3959, 0.7823, 0.7373], ["O", 0.7896, 0.3309, 0.9371], ["O", 0.1609, 0.3516, 0.9877], ["O", 0.0144, 0.935, 0.338], ["O", 0.4803, 0.1904, 0.182], ["O", 0.7309, 0.836, 0.3387], ["O", 0.2101, 0.8404, 0.4779], ["O", 0.6295, 0.9078, 0.5773], ["O", 0.8636, 0.0893, 0.2276], ["O", 0.9331, 0.591, 0.0299], ["O", 0.1469, 0.7611, 0.6816], ["Si", 0.7709, 0.7016, 0.3009], ["Si", 0.2665, 0.3974, 0.6416], ["O", 0.0191, 0.9202, 0.1286], ["N", 0.251, 0.6558, 0.3667], ["O", 0.4697, 0.5221, 0.1982], ["N", 0.492, 0.5452, 0.4072], ["Si", 0.1132, 0.3675, 0.8637], ["O", 0.2379, 0.9658, 0.7735], ["Si", 0.7181, 0.364, 0.05], ["Si", 0.0105, 0.7407, 0.7215], ["Si", 0.1992, 0.1982, 0.2753], ["Hf", 0.0811, 0.6305, 0.2701], ["N", 0.4942, 0.2711, 0.4125], ["O", 0.6016, 0.3619, 0.7717], ["O", 0.5984, 0.3986, 0.5553], ["O", 0.5802, 0.3414, 0.0452], ["Hf", 0.9611, 0.7529, 0.0686], ["O", 0.0207, 0.4694, 0.8515], ["O", 0.7979, 0.8956, 0.0979], ["Si", 0.4512, 0.1719, 0.3169], ["Si", 0.7266, 0.8653, 0.9893], ["O", 0.8114, 0.5515, 0.844]]}, "run_times": ["r²SCAN and HSE06 on the channel's crystal in our DFT code (4 atoms): 11 s on 16 vCPUs (Intel Xeon).", "melt, quench and vibrations of the glass with PET-MAD, 6 runs (113 atoms): 1,126 to 2,571 s each on 4 vCPUs (AMD EPYC, Intel Xeon).", "r²SCAN relaxation of the glass in our DFT code, 6 runs (113 atoms): 165 to 603 s each on 16 vCPUs (AMD EPYC, Intel Xeon).", "levels of the glass in our DFT code, once with HSE06 and twice with dielectric-dependent PBE0, 6 runs (113 atoms): 257 to 1,004 s each on 16 vCPUs (AMD EPYC, Intel Xeon).", "melt and quench of the insulator on the channel with PET-MAD, 10 runs (303 atoms): 689 to 1,974 s each on 16 vCPUs (AMD EPYC, Intel Xeon).", "r²SCAN relaxation of the stack in our DFT code, 10 runs (393 atoms): 379 to 1,707 s each on 16 vCPUs (AMD EPYC, Intel Xeon)."]}